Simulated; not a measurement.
{"formula": "BaCrF4", "space_group": "I4/mcm", "property": "electronic permittivity and Born charges", "method": {"name": "HSE06 perturbation theory, with the ions held, on the structure from r²SCAN+U (U = 1 eV on Cr), in its magnetic order", "program": "dft", "known_error": "In our tests of HSE06 on 15 magnetic insulators, beside four in which it gave no value or didn't finish, the electronic permittivity was typically 6% from the measured one, and no crystal's mean error was much over 10%, except in two compounds of Eu, whose values were 20 and 51% too high."}, "notes": ["The indices and the reflectance, at normal incidence, hold well below the gap and above the vibrations, and the polarisability is by Clausius and Mossotti's relation. A single permittivity is a mean over directions, and the single index and the reflectance follow from the mean electronic permittivity. The principal indices are listed lowest first, and the birefringence is their spread.", "Tensors have x along a and y in the plane of a and b, and a Born tensor is that of the atom at its site's listed position, with a row for each direction of the field.", "The structure's stability wasn't tested in HSE06.", "The remaining notes are on the crystal's structure and ground state.", "In our tests on five chlorides and bromides, the gap in r²SCAN with a U was up to 1.5 eV too narrow. We have tested no fluoride, whose gap may be several eV too narrow.", "r²SCAN+U can choose the wrong magnetic order, or give one to a crystal that really has none."], "caution": "The crystal's structure or ground state is in some doubt; see the notes after the results.", "structure": {"cell": {"a": 6.016, "c": 11.216}, "sites": [["Ba", "4a", 0, 0, 0.25], ["Cr", "4d", 0, 0.5, 0], ["F", "16l", 0.1654, 0.6654, 0.122]], "relaxed_in": "r²SCAN+U (U = 1 eV on Cr)", "starting_structure": "a guess, made by putting other elements into another crystal's structure, and relaxing or resizing it with learned potentials"}, "values": {"electronic_permittivity": 2.27, "refractive_index": 1.51, "principal_refractive_indices": [1.502, 1.508, 1.508], "birefringence": 0.007, "reflectance_below_the_gap": 0.041, "electronic_polarisability_Å3_per_formula_unit": 7.2, "electronic_permittivity_tensor": [[2.28, 0, 0], [0, 2.28, 0], [0, 0, 2.26]], "born_charges_e": [{"site": "Ba", "mean": 2.63, "tensor": [[2.71, 0, 0], [0, 2.71, 0], [0, 0, 2.49]]}, {"site": "Cr", "mean": 2.08, "tensor": [[1.86, 0.63, 0], [0.63, 1.86, 0], [0, 0, 2.51]]}, {"site": "F", "mean": -1.18, "tensor": [[-1.14, -0.05, -0.29], [-0.05, -1.14, -0.29], [-0.31, -0.31, -1.25]]}]}, "ground_state": {"method": "r²SCAN+U", "program": "dft", "energy_above_hull_meV_per_atom": 50, "magnetic_order": "ferromagnetic", "kind_of_order_is_decided_in_this_method": false}, "notes_on_the_results": {"notes": ["The remaining notes are on the crystal's structure and ground state.", "The lowest calculated mixture of competing phases rests on the fitted energy of Cr, with which that metal's compounds are usually off by 0.1 eV for each of its atoms, and seldom by over 0.3. Alloys and other metal-rich compounds of Cr are left out in r²SCAN+U, and one of them might lower the mixture.", "The magnetic order is undecided, since the lowest states are too close to rank with confidence.", "The gap depends on the order: in r²SCAN+U and on the same k-points, another state, with opposed spins and no net moment, has a gap that is 0.21 eV wider."]}, "run_times": {"this_property": ["HSE06 single point (12 atoms, 16 k-points, spin-polarised): 53 s on 16 vCPUs (Intel Xeon).", "HSE06 DFPT permittivity and Born charges with their ground state (12 atoms, 16 k-points, further k-points of its own for the field's response, spin-polarised): 2.6 min on 16 vCPUs (Intel Xeon).", "Together these used 56 vCPU-minutes."]}}